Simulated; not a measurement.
{"formula": "Ga2O3", "space_group": "C2/m", "property": "point defect", "of": {"defect": "Ce on Ga's site", "site": ["Ga", "4i", 0.3413, 0, 0.1855]}, "method": {"name": "r²SCAN supercell at one k-point, searched from several starting structures in PBEsol, corrected for its size, and set against HSE06's band edges, with the energies of the states that are stable or nearly so from a larger supercell of 160 atoms", "program": "VASP 6.6.1, with our DFT code for the band edges and the permittivity, and pydefect 0.10.1 for the correction", "known_error": "Levels of a 4f shell weren't checked against measurement, but in r²SCAN Eu's lay 1.1 and 2.9 eV nearer the valence band, in two crystals, than an empirical model of spectra puts them; formation energies were 0.5 eV off for Schottky and Frenkel pairs, nearly all in halides, and a like calculation of neutral oxygen vacancies was 0.8 eV off; those tests had no larger supercell."}, "notes": ["Only the nearest neighbours are listed, so longer bonds may be left out. An element's sites are numbered in the order in which the structure lists them. HSE06 often makes so wide a gap too narrow, by a few tenths of an eV or, in the widest, by over 2 eV, so levels may lie further from one edge or both than is given, and one just inside the true gap may be missed. The edges' error also passes into the formation energies of charged states, and of those with a shallow or localised carrier.", "The remaining notes are on the crystal's structure and ground state.", "The gap in r²SCAN is typically 20 to 30% too narrow, by our tests."], "caution": "Some of these results are doubtful; see the notes after them.", "values": {"host_band_gap_eV": 4.18, "stable_charges": [1, 0], "further_charges_may_be_stable": true, "transition_levels": [{"charges": "+1/0", "above_valence_band_eV": null, "below_conduction_band_eV": null}], "formation_energy_with_fermi_level_at_valence_band_top_eV": {"+1": -1.32, "0": null}, "formation_energy_with_fermi_level_in_mid_gap_eV": 0.77, "growth_for_these_energies": {"favours_the_defect": "most", "chemical_potentials_from_elements_at_0_K_eV": {"Ce": -4.46, "Ga": -0.18}, "in_equilibrium_with": ["solid GaO from our own calculations", "solid Ce₁₁O₂₀ from the Materials Project"]}, "unpaired_electrons": {"+1": 0, "0": 1}}, "structure": {"cell": {"a": 12.255, "b": 3.039, "c": 5.808, "beta": 103.81}, "sites": [["Ga", "4i", 0.0905, 0, 0.2948], ["Ga", "4i", 0.3413, 0, 0.1855], ["O", "4i", 0.1642, 0, 0.6092], ["O", "4i", 0.1733, 0, 0.0635], ["O", "4i", 0.4963, 0, 0.7562]], "relaxed_in": "r²SCAN", "starting_structure": "a measured one from the Crystallography Open Database"}, "ground_state": {"method": "r²SCAN", "program": "our DFT code", "energy_above_hull_meV_per_atom": 0, "magnetic_order": "none"}, "notes_on_the_results": {"notes": ["Charges from +1 to −1 were calculated, in a supercell of 80 atoms whose images lie 9.5 Å apart. There, at one mean-value k-point, away from Γ, VASP relaxed 32 defect structures with PBEsol, and then, with r²SCAN, the best at each charge that the defect held. A relaxation stops, often at its first step in the second functional, once it is predicted to gain under 4 meV more in the first or 8 meV in the second, and that gain is counted. One that runs out of steps may have up to 50 meV left. The size correction (after Kumagai and Oba) uses a static permittivity of 10.0 to 12.4 by axis. Each of two sites of Ga had its own search through the charges. The numbers here are for the site Ga2, on which the defect costs least in r²SCAN, to within 0.05 eV, at a charge of 0.", "Aligned by the mean electrostatic potential, HSE06's valence-band top lies 0.85 eV below r²SCAN's, and its conduction-band bottom 0.33 eV above r²SCAN's, whose gap is 3.00 eV with the supercell's settings. Unless it is said below, a deep level stays put while those edges move, so its depth changes by that edge's shift.", "With r²SCAN, VASP also relaxed the states that are stable or nearly so in a larger supercell, of 160 atoms whose images lie 12.2 Å apart, and corrected them likewise. That changed their energies by −0.02 eV at +1 and −0.03 eV at 0 with the electron trapped. The results include those changes, while the structures, the relaxation that follows a capture and any other state's energy are the first cell's. Counting from the valence-band top, the first cell alone gave (+1/0) at 2.27 eV. Not all of that is settled.", "It isn't known whether the defect can turn negative.", "At a charge of +1, it has 6 O at 2.16 to 2.33 Å, where Ga had 6 O at 1.94 to 2.08 Å. At a charge of 0 the defect has the localised electron. 99% of its orbital is on one Ce. The Ce's 7 bonds to O, of 2.16 to 2.99 Å, change by between −0.01 and +0.06 Å.", "The following capture's numbers are only for information, and aren't settled, since the energy of one of its two charges isn't. At a charge of 0 the defect can capture a hole from the valence-band top, which frees 2.26 eV. The atoms then move, by 1.0 amu^½ Å in mass-weighted distance, and give 0.68 eV to phonons, so the emission peaks at 1.58 eV. Of that relaxation, 0.34 eV is the correction for the cell's size, mostly for the ions' polarisation beyond it. The motion and its forces are only those within the cell. By the forces that set off that motion, the phonons' mean energy is 74 meV, and so the Huang–Rhys factor is 9.2. That makes the band 0.53 eV wide at half its height in the cold, and 0.56 eV at 300 K. The two states' parabolas cross 0.92 eV up, which is the classical barrier to capture without light. Any error in HSE06's gap passes into these energies.", "Where Ce has a partly filled d or f shell, its levels are less sure, since r²SCAN misplaces such a shell. Spin–orbit coupling is left out, though it is strong in the f shell of Ce. At a charge of −1 the extra electrons spread widely from each of the search's usual starting structures that settled in PBEsol, whose conduction band lies too low. So four distorted starting structures were relaxed again at a k-point where that band lies 1.18 eV higher. None gave a settled structure with those electrons localised in the gap. A DX centre isn't ruled out.", "The levels on the other site are only for information, and are from r²SCAN's energies in the first supercell, counted from HSE06's valence-band top. On Ga1 it costs 0.54 eV more in mid-gap, and has (+1/0) at 2.21 eV.", "At a charge of 0 the electron settles deeply on Ce, whose empty levels r²SCAN may put far too low, so that charge's energy and levels aren't settled.", "These numbers aren't settled, and are only for information. With the Fermi level at the valence-band top, the formation energy came out at 0.94 eV at a charge of 0. A localised carrier's energy is from an orbital of the distorted cell without it, and moves with its band edge from r²SCAN to HSE06. Counted from the valence-band top, the runs put the level (+1/0) at 2.26 eV.", "O₂ is taken as no richer than at 1000 K and 1 bar, and all else is at 0 K. With the Fermi level less than 1.32 eV above the valence-band top its energy is below zero, so it would form until it had pushed the Fermi level back.", "The functionals r²SCAN, HSE06 and DD-RSH-CAM agree that this defect can turn positive (a donor level), and that it is stable at a charge of +1 and 0. A level counts here however deep it is, and needn't dope the crystal. Further charges may be stable in each. The one level that can be compared is (+1/0): HSE06 and DD-RSH-CAM put it 77% and 74% of the way up their gaps, and differ by 3% of the gap. Levels that aren't settled in r²SCAN are left out of this comparison, and the functionals may differ more on those. These results aren't independent: each hybrid starts from r²SCAN's structures and spins and tries no other charge, and r²SCAN takes HSE06's band edges.", "Across a series of dopants on Ga's site in this crystal, r²SCAN and HSE06 agree on the trend of the levels that both give as values. Among 8 dopants, 25 pairs of those levels have the same charges and lie at least 5% of the gap apart in some functional, and both put 25 of these pairs in the same order. That leaves out any level that one of them doesn't settle, on which they may agree less. On whether a dopant can turn positive, negative, both or neither anywhere in the gap, they agree for 9 of the 10 whose stable charges both give. DD-RSH-CAM has too few of those levels to be compared."]}, "run_times": {"this_property": ["Our DFT code, r²SCAN single point (10 atoms, 96 k-points): 14 s on 4 vCPUs (Intel Xeon).", "Our DFT code, HSE06 single point with band energies (10 atoms, 72 k-points, bands at 5 k-points): 32 s on 16 vCPUs (Intel Xeon).", "Our DFT code, r²SCAN single point with band energies (10 atoms, 200 k-points, bands at 4 k-points): 5 s on 4 vCPUs (Intel Xeon).", "Our DFT code, r²SCAN DFPT Γ-point phonons, permittivity and Born charges with their ground state (10 atoms, 96 k-points, further k-points of its own for the field's response): 20 s on 16 vCPUs (Intel Xeon).", "pydefect, finite-size charge corrections, 44 runs: 2 to 4 s each on 4 vCPUs, summing to 2.0 min.", "Its runs, timed or not, include those on the perfect crystal, and any on an element, but not those behind its hull of competing phases."]}}